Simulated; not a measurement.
{"formula": "Li2ZnGe", "space_group": "P6_3/mmc", "property": "plasma frequency and Fermi velocity", "method": {"name": "r²SCAN", "program": "The DFT code and BoltzTraP2 26.3.1", "known_error": "In our tests on 28 metals, its plasma frequencies missed the measured ones by 13% in the median and were mostly too high, most of all in the magnets Fe and FeSn, at 1.7 and 2.6 times the measured."}, "notes": ["BoltzTraP2 interpolated the bands from 2112 irreducible k-points. The sums over the Fermi surface are at 300 K, without spin–orbit coupling. The plasma frequency is Drude's, unscreened. All electrons are taken to have one mean free path λ, which isn't calculated. Correlations that make electrons heavier are left out."], "values": {"plasma_frequency_eV": 2.71, "rms_fermi_velocity_1e5_m_per_s": 7.35, "resistivity_times_mean_free_path_1e-16_ohm_m2": 50.4, "lowest_plasma_frequency_eV": 1.59, "highest_plasma_frequency_eV": 3.12, "resistivity_times_mean_free_path_along_best_axis_1e-16_ohm_m2": 37.6, "resistivity_times_mean_free_path_along_worst_axis_1e-16_ohm_m2": 158}, "structure": {"cell": {"a": 4.254, "c": 8.253}, "sites": [["Li", "4f", "1/3", "2/3", 0.5834], ["Zn", "2b", 0, 0, 0.25], ["Ge", "2c", "1/3", "2/3", 0.25]], "relaxed_in": "r²SCAN", "starting_structure": "a calculated one from the Materials Project"}, "ground_state": {"method": "r²SCAN", "program": "dft", "energy_above_hull_meV_per_atom": 0, "magnetic_order": "none"}, "notes_on_the_results": {"notes": ["The plasma frequency is 3.12 eV in the ab plane and 1.59 along c, with a root mean square of 2.71. On their own k-mesh, these sums have 0.084 states per eV and atom at the Fermi level.", "The resistivity times λ is 37.6 × 10⁻¹⁶ Ω m² in the ab plane and 158 along c, with a harmonic mean of 50.4.", "The remaining notes are on the crystal's structure and ground state.", "The crystal's relaxation began in space group P-3m1 with 16 atoms in the primitive cell, and ended within 0.03 Å of the higher symmetry of space group P6_3/mmc."]}, "run_times": {"this_property": ["r²SCAN single point with band energies, 2 runs (8 atoms, 405 k-points): 9 s (bands at 64 k-points) and 11 s (bands at 150 k-points) on 4 vCPUs (AMD EPYC).", "r²SCAN single point with band energies, 7 runs (8 atoms, 405 k-points): from 7 s (bands at 320 k-points) to 17 s (bands at 2,112 k-points) on 16 vCPUs (AMD EPYC), summing to 70 s.", "BoltzTraP2, band interpolation and Boltzmann transport, 5 runs (8 atoms, 5 bands): from 12 s (64 irreducible k-points) to 57 s (2,112 irreducible k-points) on 4 vCPUs (AMD EPYC), summing to 1.9 min.", "Together these used 27 vCPU-minutes."]}}